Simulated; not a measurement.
{"formula": "Ca2Cu3AuSn4", "space_group": "P-4m2", "property": "plasma frequency and Fermi velocity", "method": {"name": "r²SCAN", "program": "The DFT code and BoltzTraP2 26.3.1", "known_error": "In our tests on 28 metals, its plasma frequencies missed the measured ones by 13% in the median and were mostly too high, most of all in the magnets Fe and FeSn, at 1.7 and 2.6 times the measured."}, "notes": ["BoltzTraP2 interpolated the bands from 594 irreducible k-points. The sums over the Fermi surface are at 300 K, without spin–orbit coupling. The plasma frequency is Drude's, unscreened. All electrons are taken to have one mean free path λ, which isn't calculated. Correlations that make electrons heavier are left out.", "The remaining notes are on the crystal's structure and ground state.", "r²SCAN puts grey tin, the reference for Sn, about 0.1 eV per atom too far below white tin, the metal (against the real difference in Mehl et al., arXiv:2010.07168). So a metal's formation energy can be about 0.1 eV too high for each Sn atom, as our fit to measured intermetallics also finds, with a wide scatter. That changes its energy above the hull only where elemental Sn is a competing phase."], "values": {"plasma_frequency_eV": 5.66, "rms_fermi_velocity_1e5_m_per_s": 8.79, "resistivity_times_mean_free_path_1e-16_ohm_m2": 13.9, "lowest_plasma_frequency_eV": 5.11, "highest_plasma_frequency_eV": 5.91, "resistivity_times_mean_free_path_along_best_axis_1e-16_ohm_m2": 12.6, "resistivity_times_mean_free_path_along_worst_axis_1e-16_ohm_m2": 17.6}, "structure": {"cell": {"a": 4.475, "c": 10.877}, "sites": [["Ca", "2g", 0, 0.5, 0.2394], ["Cu", "1a", 0, 0, 0], ["Cu", "2g", 0, 0.5, 0.6318], ["Au", "1b", 0.5, 0.5, 0], ["Sn", "1c", 0.5, 0.5, 0.5], ["Sn", "1d", 0, 0, 0.5], ["Sn", "2g", 0, 0.5, 0.8628]], "relaxed_in": "r²SCAN", "starting_structure": "a calculated one from the Alexandria database"}, "ground_state": {"method": "r²SCAN", "program": "dft", "energy_above_hull_meV_per_atom": 59, "magnetic_order": "none"}, "notes_on_the_results": {"notes": ["The plasma frequency is 5.91 eV in the ab plane and 5.11 along c, with a root mean square of 5.66. On their own k-mesh, these sums have 0.35 states per eV and atom at the Fermi level.", "The resistivity times λ is 12.6 × 10⁻¹⁶ Ω m² in the ab plane and 17.6 along c, with a harmonic mean of 13.9."]}, "run_times": {"this_property": ["r²SCAN single point with band energies (10 atoms, 196 k-points, bands at 50 k-points): 37 s on 4 vCPUs (AMD EPYC).", "r²SCAN single point with band energies, 6 runs (10 atoms, 196 k-points): from 17 s (bands at 105 k-points) to 39 s (bands at 594 k-points) on 16 vCPUs (AMD EPYC), summing to 3.1 min.", "BoltzTraP2, band interpolation and Boltzmann transport, 4 runs (10 atoms): from 5 s (5 bands, 252 irreducible k-points) to 8 s (6 bands, 594 irreducible k-points) on 4 vCPUs (AMD EPYC), summing to 26 s.", "Together these used 54 vCPU-minutes."]}}